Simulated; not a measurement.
{"formula": "Ba2TmMoO6", "space_group": "I4/mmm", "property": "band gap", "method": {"name": "HSE06, without phonons or spin–orbit coupling", "program": "our DFT code", "known_error": "In our one test on a magnet of a 4d or 5d metal HSE06's gap was about 2 eV wider than the measured one, and in 44 magnetic insulators of 3d metals it missed by 0.7 eV on average."}, "notes": ["Whether the gap is direct is judged in the zone of the magnetic cell, which is twice as large as the crystal's primitive cell and folds its bands.", "Real 4f levels can lie within the gap, and absorb light below it.", "An atomic sphere holds only a third to three quarters of a 4d or 5d ion's spin.", "The remaining notes are on the crystal's structure and ground state.", "Tm is calculated as trivalent, with its 4f electrons held in the core, so their moment and levels are left out. Its PAW file is pslibrary's, regenerated with an added f projector that was set by agreement with VASP.", "Tm's empty 4f level may really lie below the conduction band, and narrow the gap.", "The gap in r²SCAN+U may be too narrow, but a U on Mo or W can also open a gap in a crystal that is really a metal.", "r²SCAN+U can choose the wrong magnetic order, or give one to a crystal that really has none.", "A U can give moments to a compound with one d electron that really has none, as it does the metal SrVO₃, and VO₂, whose ions really pair."], "caution": "Some of these results are doubtful; see the notes after them.", "values": {"band_gap_eV": 1.19, "gap_type": "direct", "least_direct_gap_eV": 1.19, "sizes_of_the_largest_moments_within_atomic_spheres_μB": {"Mo": 0.49}}, "structure": {"cell": {"a": 5.948, "c": 8.237}, "sites": [["Ba", "4d", 0, 0.5, 0.25], ["Tm", "2a", 0, 0, 0], ["Mo", "2b", 0, 0, 0.5], ["O", "4e", 0, 0, 0.2681], ["O", "8h", 0.2603, 0.2603, 0]], "relaxed_in": "r²SCAN+U (U = 2.7 eV on Mo)", "starting_structure": "a calculated one from the Alexandria database"}, "ground_state": {"method": "r²SCAN+U", "program": "our DFT code", "energy_above_hull_meV_per_atom": 0, "band_gap_eV": 0.84, "magnetic_order_without_4f_moments": "antiferromagnetic"}, "notes_on_the_results": {"notes": ["HSE06 can hold up moments and open a false gap in a compound of a 4d or 5d metal that is really a metal, as many ruthenates and molybdates are.", "The remaining notes are on the crystal's structure and ground state.", "The crystal's relaxation began in space group C2/m with 10 atoms in the primitive cell, and ended within 0.03 Å of the higher symmetry of space group I4/mmm."]}, "run_times": {"this_property": ["Our DFT code, HSE06 single point with band energies, 2 runs (20 atoms, 24 k-points, bands at 7 k-points, spin-polarised): 7.9 to 10 min each on 16 vCPUs (Intel Xeon).", "Our DFT code, PBEsol+U single point, 2 runs (20 atoms, 8 k-points, spin-polarised): 15 to 23 s each on 4 vCPUs (Intel Xeon).", "Our DFT code, PBEsol+U search for the lowest filling of the orbitals (20 atoms, 8 k-points, spin-polarised, light settings): 83 s on 4 vCPUs (Intel Xeon).", "Together these used 5.0 vCPU-hours."]}}